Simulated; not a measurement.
{"formula": "Hf4Ta2Al3C3", "space_group": "C2/c", "property": "Bader charges", "method": {"name": "r²SCAN, with Bader's analysis of the density", "program": "our DFT code", "known_error": "In our tests on over 100 crystals, our DFT code's and VASP's mean charges of an element differed by 0.01 e in the median, and by about 0.3 e at most, in perchlorates, where our DFT code's match a calculation with all the electrons."}, "notes": ["A Bader charge is not an oxidation state: in a salt it's usually smaller, and in an alloy it also counts how the atoms share the space.", "Our own script averages the atoms' charges, and gives any maximum of the density on a bond between two like atoms of a non-metal or metalloid to those atoms.", "Electrons between the atoms, as in an electride, count as an atom's unless the density has a maximum there.", "The values leave out spin–orbit coupling."], "structure": {"cell": {"a": 9.602, "b": 5.546, "c": 14.453, "beta": 102.82}, "sites": [["Hf", "8f", 0.1142, 0.0799, 0.0922], ["Hf", "8f", 0.2176, 0.085, 0.4077], ["Ta", "8f", 0.0575, 0.4152, 0.9177], ["Al", "4e", 0, 0.8854, 0.25], ["Al", "8f", 0.1509, 0.4325, 0.2492], ["C", "4c", 0.25, 0.25, 0], ["C", "8f", 0.0821, 0.2533, 0.5]], "relaxed_in": "r²SCAN", "starting_structure": "a calculated one from the Open Quantum Materials Database"}, "values": {"mean_charges_e": {"Hf": 1.56, "Ta": 1.09, "Al": -0.68, "C": -2.13}, "mean_basin_volumes_Å3": {"Hf": 13.9, "Ta": 15.6, "Al": 21.1, "C": 12.6}}, "ground_state": {"method": "r²SCAN", "program": "our DFT code", "energy_above_hull_meV_per_atom": 13, "magnetic_order": "none"}, "run_times": {"this_property": ["Our DFT code, r²SCAN single point with Bader charges (24 atoms, 243 k-points): 51 s on 16 vCPUs (Intel Xeon)."]}}